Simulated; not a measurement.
{"formula": "V2S3", "space_group": "P2_1/m", "property": "electric field gradients and quadrupole couplings", "method": {"name": "r²SCAN", "program": "dft", "known_error": "In our tests on 74 crystals, none a known magnet or with a U, 83 quadrupole couplings lay typically 10% from the measured ones, but small ones can be far off, and in four salts with nearly degenerate d orbitals Fe's Mössbauer splittings were mostly 1.6 to 3 times too large."}, "notes": ["The gradients are for atoms at rest. Vzz is the tensor's principal value of largest size. A coupling is the size of eQVzz/h, for the isotope's tabulated quadrupole moment Q (Stone, IAEA, INDC(NDS)-0833, 2021). A site's number counts its element's sites in the structure's order.", "The gradients are those of the magnetic state, whose order, uneven filling of the orbitals or slight distortion can give a site a gradient or an asymmetry that the structure's symmetry forbids. Where it makes a site's atoms differ, the largest is given. An NQR line leaves out the hyperfine field of that order, which would split it.", "The remaining notes are on the crystal's structure and ground state.", "r²SCAN can choose the wrong magnetic order, or give one to a crystal that really has none."], "caution": "The crystal's structure or ground state is in some doubt; see the notes after the results.", "structure": {"cell": {"a": 5.979, "b": 3.475, "c": 8.516, "beta": 102.98}, "sites": [["V", "2e", 0.115, 0.25, 0.1429], ["V", "2e", 0.2905, 0.25, 0.5097], ["S", "2e", 0.5176, 0.25, 0.3217], ["S", "2e", 0.7473, 0.25, -0.0015], ["S", "2e", 0.961, 0.25, 0.6541]], "relaxed_in": "r²SCAN", "starting_structure": "a calculated one, made by putting other elements into a structure from the Materials Project or the Crystallography Open Database and relaxing it with the learned potential PET-OMat"}, "values": {"sites": {"V1": {"Vzz_1e21_V_per_m2": 2.64, "asymmetry": 0.62, "Vzz_axis": "at 25° to its shortest bond (to S)", "isotope": "51V", "quadrupole_coupling_size_MHz": 3.32, "highest_NQR_line_MHz": 0.683}, "V2": {"Vzz_1e21_V_per_m2": 2.94, "asymmetry": 0.43, "Vzz_axis": "towards a neighbouring S", "isotope": "51V", "quadrupole_coupling_size_MHz": 3.7, "highest_NQR_line_MHz": 0.777}, "S1": {"Vzz_1e21_V_per_m2": 2.52, "asymmetry": 0.41, "isotope": "33S", "quadrupole_coupling_size_MHz": 4.22, "highest_NQR_line_MHz": 2.17}, "S2": {"Vzz_1e21_V_per_m2": -3.82, "asymmetry": 0.06, "isotope": "33S", "quadrupole_coupling_size_MHz": 6.41, "highest_NQR_line_MHz": 3.21}, "S3": {"Vzz_1e21_V_per_m2": -1.51, "asymmetry": 0.21, "isotope": "33S", "quadrupole_coupling_size_MHz": 2.53, "highest_NQR_line_MHz": 1.27}}}, "ground_state": {"method": "r²SCAN", "program": "dft", "energy_above_hull_meV_per_atom": 18, "magnetic_order": "antiferromagnetic"}, "notes_on_the_results": {"notes": ["By Löwdin's projections, V1's d orbitals hold 3.73 electrons, and dxy + dx²−y² − (dxz + dyz)/2 − dz² is +0.21, with z along the axis of Vzz; V2's d orbitals hold 3.71 electrons, and dxy + dx²−y² − (dxz + dyz)/2 − dz² is +0.22, with z along the axis of Vzz. These counts move charge from anions to cations, so they compare only between sites with like neighbours, and to about 0.03 electron. A positive imbalance makes Vzz more positive, but uneven p orbitals, which aren't counted, often outweigh it.", "The remaining notes are on the crystal's structure and ground state.", "Calculated moments can open a gap as narrow as this crystal's in one that is really a metal, as r²SCAN's do in TaSe₂, though a real gap may also be wider."]}, "run_times": {"this_property": ["r²SCAN single point with electric field gradients (20 atoms, 300 k-points, spin-polarised): 22 s on 16 vCPUs (AMD EPYC).", "r²SCAN single point (20 atoms, 300 k-points, spin-polarised): 41 s on 16 vCPUs (AMD EPYC).", "Together these used 17 vCPU-minutes."]}}